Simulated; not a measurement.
{"property": "hyperfine couplings of a paramagnetic defect, as ESR and ENDOR would see them", "host": "silicon", "formula": "Si", "defect": "Se on a site of Si next to Te on a site of Si", "symbol": "Se_Si–Te_Si", "charge": 1, "spin_S": "1/2", "method": "Every coupling is calculated by DFT, and not measured, in the plane-wave PAW program VASP 6.6.1 (a patched build), with the tensors as in Szász, Hornos, Marsman and Gali (Phys. Rev. B 88, 075202). Each is under its method's name: the screened hybrid HSE06; DD-PBE0, an unscreened hybrid with a share of 1/ε∞ = 0.089 of exact exchange (with ε∞ from HSE06 in our DFT code); the meta-GGA r²SCAN; or the GGA PBEsol. With less exact exchange a trapped carrier tends to spread further. The cell has 216 sites, on r²SCAN's lattice from our DFT code, with the Γ point alone, a cutoff of 280 eV and the PAW files Se_GW, Si_GW and Te_GW. The starting structure and the spin came from an earlier search over sites, shapes and spins, in r²SCAN and HSE06 in our DFT code. HSE06 relaxed it at that spin, aiming at forces under 0.05 eV/Å. Each method was then made self-consistent at that one structure and spin, from HSE06's orbitals. To show the one k-point's error, which is probably smaller in the hybrids, PBEsol was also run on a 2×2×2 Monkhorst–Pack mesh. It leaves out the frozen core's polarisation at Se, Si and Te. The calculation is scalar-relativistic, with no spin–orbit coupling, and so has no g shift and no orbital term. It has no vibrations either. Nuclear spins, moments and abundances are from EasySpin's table, after Stone (IAEA INDC(NDS)-0658 and 0650).", "lab_check": "For nuclei other than transition-metal guests' own, the method passed its check against 73 measured couplings of 45 centres: HSE06's median error in a coupling's size was 7%, with 65 within 30%. DD-PBE0's was 7%, r²SCAN's 10% and PBEsol's 19%. HSE06's median error in 16 measured quadrupole couplings' sizes was 8%, and 58 of 71 centres had the point group of their source's model. Signs weren't checked, and many of the measured values were read from abstracts or from others' tables. Another 8 measured centres have no finished calculation.", "known_error": "In tests in HSE06 on a few centres, the largest coupling of the atom with the most spin changed by up to 7% in a cell twice as large (5 centres, in SiC, AlN, Si₃N₄ and HfO₂), by up to 3% with a higher cutoff and finer grids (9 centres), and by under 1% when relaxed further (10). In the first two of those tests, weaker couplings changed by up to 11% and 6%. All of those were at the Γ point. For five more centres in smaller cells of InGaZnO₄, In₂O₃ and ZnO, three of them at a mean-value point, the higher cutoff and finer grids changed none by over 4%. In narrower gaps the spin reaches further, and the errors are larger: for Se⁺ in Si, in PBEsol, 512 sites on a mesh changed the nearest Si's coupling by about 20%, and a weaker one by over a factor of two. Each PAW file was tested on a few small radicals or free ions, against all-electron X2C in PySCF in the same functional, with the coupling's operator by our own code. Each isotope below has VASP's error in a for the worst test with s-like spin, and for the worst with pure p or d spin, whose a comes from polarisation alone, where there was such a test. Those errors are percentages of the all-electron HSE06 value, and a positive one lies on the side away from zero. With p or d spin, much of r²SCAN's and PBEsol's difference from HSE06 in a is this error in the core's treatment, so b and the atoms' spins compare the functionals more fairly. The field gradients weren't tested in that way. Quadrupole couplings of B, Zn, Ga, Ge and In may be somewhat off. Searching 61 defects again, with three times the random moves, found a lower state at 7 of their 183 stable charges (4%).", "definitions": "Couplings are for H = S·A·I, with the state's whole spin S, and include the sign of the isotope's magnetic moment. The isotropic part a is the contact term. The axial part b is half of the dipolar principal value of largest size, so an axial tensor has a + 2b along its axis and a − b across it. At g = 2, 28.0 MHz splits a line by 1 mT. Vzz is the electric field gradient's principal value of largest size, and η is |Vxx − Vyy|/|Vzz|. In the methods other than HSE06, b and Vzz are from the principal values whose axes lie nearest to HSE06's. An atom's spin is the net spin, in electrons, of all the space that is nearer to it than to any other atom, so a vacancy's is shared among its neighbours. The parts by angular momentum are those within its PAW sphere, which misses much of a diffuse orbital and can take in some of a neighbour's. Places are in Å from the defect's middle. They and the axes are in the Cartesian frame of the primitive cell below. A small v is a vacancy.", "notes": ["In HSE06 21% of the net spin lies on the half of the cell's atoms that are furthest from the defect and from its main spins, so its couplings probably depend on the cell's size.", "In PBEsol on the mesh a level is partly filled, or a filled one lies above an empty one, so there the state isn't a gapped ground state at this spin.", "In PBEsol the largest coupling of the atom with the most spin differs between the one k-point and the mesh by 25% of the larger, so the other methods' values may be rough too."], "structure_in_HSE06": {"in_words": "One Se lies 0.91 Å from a 4-fold site of Si, with 3 Si at 2.41 to 2.42 Å. One Te lies on a 4-fold site of Si, with 3 Si at 2.57 Å and 1 Se at 3.29 Å. Those two atoms are 3.29 Å apart.", "atoms_as_element_x_y_z_spin": ["Se -0.95 -0.95 0.95 0.03", "Te 0.95 0.95 -0.95 0.01", "Si -1.94 -1.94 -1.02 0.10", "Si -1.94 1.02 1.94 0.10", "Si 1.02 -1.94 1.94 0.10", "Si 2.45 -0.50 -2.45 0.01", "Si 2.45 2.45 0.50 0.01", "Si -0.50 2.45 -2.45 0.01", "Si -0.43 -3.22 3.22 0.01", "Si -3.22 -3.22 0.43 0.01", "Si -3.22 -0.43 3.22 0.01"]}, "spin_on_all_atoms_by_element": {"HSE06": {"Se": 0.03, "Si": 0.96, "Te": 0.01}, "DD-PBE0": {"Se": 0.03, "Si": 0.96, "Te": 0.01}, "r²SCAN": {"Se": 0.02, "Si": 0.97, "Te": 0.01}, "PBEsol": {"Se": 0.03, "Si": 0.96, "Te": 0.01}, "PBEsol on the mesh": {"Se": 0.04, "Si": 0.95, "Te": 0.01}}, "isotopes": {"⁷⁷Se": {"I": "1/2", "γ/2π_MHz/T": 8.157, "natural_abundance_percent": 7.63, "tests_on_radicals": {"with s-like spin": {"all_electron_a_in_HSE06_MHz": 1098, "VASP's_error_percent": {"HSE06": 2, "r²SCAN": -3, "PBEsol": 5}}, "with pure p spin": {"all_electron_a_in_HSE06_MHz": -26.3, "VASP's_error_percent": {"HSE06": 36, "r²SCAN": 220, "PBEsol": -86}}, "VASP's_error_in_b_in_HSE06_percent": 2}}, "¹²⁵Te": {"I": "1/2", "γ/2π_MHz/T": -13.545, "natural_abundance_percent": 7.07, "tests_on_radicals": {"with s-like spin": {"all_electron_a_in_HSE06_MHz": -3150, "VASP's_error_percent": {"HSE06": -4, "r²SCAN": -17, "PBEsol": 0}}, "with pure p spin": {"all_electron_a_in_HSE06_MHz": 307, "VASP's_error_percent": {"HSE06": 92, "r²SCAN": 212, "PBEsol": 50}}, "VASP's_error_in_b_in_HSE06_percent": 3}}, "²⁹Si": {"I": "1/2", "γ/2π_MHz/T": -8.465, "natural_abundance_percent": 4.6832, "tests_on_radicals": {"with s-like spin": {"all_electron_a_in_HSE06_MHz": -416, "VASP's_error_percent": {"HSE06": 1, "r²SCAN": -5, "PBEsol": 2}}, "with pure p spin": {"all_electron_a_in_HSE06_MHz": -145, "VASP's_error_percent": {"HSE06": 3, "r²SCAN": -15, "PBEsol": 8}}, "VASP's_error_in_b_in_HSE06_percent": -1}}}, "about_the_shells": "No symmetry was imposed on the runs. The approximate point group has those of the crystal's operations that keep the nearby atoms within 0.07 Å (0.2 Å in a flexible network, if its bonds match), and the main spins and their couplings within 15%, in HSE06 or on a mesh if one was run. Spins and tensors are averaged over it, since the supercell and its k-point often have less symmetry than the defect. Where they split like nuclei by more than that, the group found is too low. A shell is the nuclei of one element that lie about as far from the defect's middle and whose principal values match within about 5% of the largest, by symmetry or by chance. Its values are their mean, and its place, neighbours and axis are those of one of them. Only the defect's own atoms, those with the most spin and the most strongly coupled are given, and none that lies nearly as close to the defect's image in the next cell. The values are for one frozen structure, whose spin can be gathered on fewer atoms than ESR finds. A real centre that hops or tunnels between like distortions shows their average, and one on another of the host's sites may differ.", "approximate_point_group": "C3v", "shells": [{"nucleus": "⁷⁷Se", "count": 1, "role": "the defect's own", "place_Å": "-0.95 -0.95 0.95", "from_the_nearest_atom_with_the_most_spin_Å": 2.41, "neighbours": "3 Si at 2.41 to 2.42 Å", "spin_on_each_atom": {"HSE06": 0.027, "DD-PBE0": 0.03, "r²SCAN": 0.022, "PBEsol": 0.031, "PBEsol on the mesh": 0.035}, "spin_in_its_sphere_in_HSE06": {"s": 0.026, "p": -0.007, "d": 0.003}, "isotropic_a_MHz": {"HSE06": 877, "DD-PBE0": 769, "r²SCAN": 802, "PBEsol": 590, "PBEsol on the mesh": 686}, "axial_b_MHz": {"HSE06": 17.1, "DD-PBE0": 14.3, "r²SCAN": 17.6, "PBEsol": 10.9, "PBEsol on the mesh": 11.5}, "principal_values_in_HSE06_MHz": [911, 860, 860], "axis_of_b_in_HSE06": "0.58 0.58 -0.58"}, {"nucleus": "¹²⁵Te", "count": 1, "role": "the defect's own", "place_Å": "0.95 0.95 -0.95", "from_the_nearest_atom_with_the_most_spin_Å": 4.08, "neighbours": "3 Si at 2.57 Å", "spin_on_each_atom": {"HSE06": 0.011, "DD-PBE0": 0.012, "r²SCAN": 0.01, "PBEsol": 0.012, "PBEsol on the mesh": 0.013}, "spin_in_its_sphere_in_HSE06": {"s": 0.006, "p": -0.002, "d": 0.002}, "isotropic_a_MHz": {"HSE06": -468, "DD-PBE0": -460, "r²SCAN": -452, "PBEsol": -449, "PBEsol on the mesh": -353}, "axial_b_MHz": {"HSE06": -5.6, "DD-PBE0": -4.68, "r²SCAN": -6.93, "PBEsol": -2.99, "PBEsol on the mesh": -5.74}, "principal_values_in_HSE06_MHz": [-479, -462, -462], "axis_of_b_in_HSE06": "0.58 0.58 -0.58"}, {"nucleus": "²⁹Si", "count": 3, "role": "the one with the most spin in HSE06", "place_Å": "-1.94 -1.94 -1.02", "neighbours": "3 Si at 2.33 to 2.34 Å and 1 Se at 2.41 Å", "spin_on_each_atom": {"HSE06": 0.098, "DD-PBE0": 0.091, "r²SCAN": 0.099, "PBEsol": 0.074, "PBEsol on the mesh": 0.08}, "spin_in_its_sphere_in_HSE06": {"s": 0.003, "p": 0.033}, "isotropic_a_MHz": {"HSE06": -22.5, "DD-PBE0": -17.3, "r²SCAN": -29.1, "PBEsol": -12.2, "PBEsol on the mesh": -20.5}, "axial_b_MHz": {"HSE06": -10.6, "DD-PBE0": -10.0, "r²SCAN": -11.0, "PBEsol": -8.16, "PBEsol on the mesh": -8.74}, "principal_values_in_HSE06_MHz": [-43.7, -11.9, -11.7], "axis_of_b_in_HSE06": "0.58 0.58 0.58"}, {"nucleus": "²⁹Si", "count": 6, "place_Å": "-0.43 5.02 5.87", "from_the_nearest_atom_with_the_most_spin_Å": 5.81, "neighbours": "4 Si at 2.36 Å", "spin_on_each_atom": {"HSE06": 0.007, "DD-PBE0": 0.007, "r²SCAN": 0.008, "PBEsol": 0.006, "PBEsol on the mesh": 0.008}, "spin_in_its_sphere_in_HSE06": {"s": 0.002, "p": 0.001}, "isotropic_a_MHz": {"HSE06": -17.1, "DD-PBE0": -16.3, "r²SCAN": -16.1, "PBEsol": -15.8, "PBEsol on the mesh": -14.1}, "axial_b_MHz": {"HSE06": -0.45, "DD-PBE0": -0.42, "r²SCAN": -0.47, "PBEsol": -0.32, "PBEsol on the mesh": -0.46}, "principal_values_in_HSE06_MHz": [-18.0, -16.8, -16.6], "axis_of_b_in_HSE06": "0.79 0.49 0.35"}, {"nucleus": "²⁹Si", "count": 3, "place_Å": "-4.53 0.94 -0.94", "from_the_nearest_atom_with_the_most_spin_Å": 3.87, "neighbours": "4 Si at 2.35 to 2.36 Å", "spin_on_each_atom": {"HSE06": 0.01, "DD-PBE0": 0.009, "r²SCAN": 0.01, "PBEsol": 0.009, "PBEsol on the mesh": 0.01}, "spin_in_its_sphere_in_HSE06": {"s": 0.002, "p": 0.001}, "isotropic_a_MHz": {"HSE06": -15.7, "DD-PBE0": -13.9, "r²SCAN": -14.8, "PBEsol": -11.9, "PBEsol on the mesh": -11.7}, "axial_b_MHz": {"HSE06": -0.7, "DD-PBE0": -0.64, "r²SCAN": -0.79, "PBEsol": -0.51, "PBEsol on the mesh": -0.63}, "principal_values_in_HSE06_MHz": [-17.1, -15.1, -15.0], "axis_of_b_in_HSE06": "0.77 0.45 -0.45"}, {"nucleus": "²⁹Si", "count": 3, "place_Å": "-5.90 -5.90 0.44", "from_the_nearest_atom_with_the_most_spin_Å": 5.79, "neighbours": "4 Si at 2.34 to 2.36 Å", "spin_on_each_atom": {"HSE06": 0.005, "DD-PBE0": 0.005, "r²SCAN": 0.005, "PBEsol": 0.005, "PBEsol on the mesh": 0.005}, "spin_in_its_sphere_in_HSE06": {"s": 0.002, "p": 0.001}, "isotropic_a_MHz": {"HSE06": -15.4, "DD-PBE0": -15.1, "r²SCAN": -15.0, "PBEsol": -15.4, "PBEsol on the mesh": -13.4}, "axial_b_MHz": {"HSE06": -0.4, "DD-PBE0": -0.44, "r²SCAN": -0.47, "PBEsol": -0.48, "PBEsol on the mesh": -0.38}, "principal_values_in_HSE06_MHz": [-16.2, -15.1, -15.0], "axis_of_b_in_HSE06": "0.69 0.69 -0.20"}, {"nucleus": "²⁹Si", "count": 6, "place_Å": "-1.79 -4.51 -3.65", "from_the_nearest_atom_with_the_most_spin_Å": 3.68, "neighbours": "4 Si at 2.35 to 2.36 Å", "spin_on_each_atom": {"HSE06": 0.012, "DD-PBE0": 0.011, "r²SCAN": 0.011, "PBEsol": 0.011, "PBEsol on the mesh": 0.01}, "spin_in_its_sphere_in_HSE06": {"s": 0.002, "p": 0.001, "d": 0.001}, "isotropic_a_MHz": {"HSE06": -14.6, "DD-PBE0": -13.7, "r²SCAN": -14.4, "PBEsol": -12.0, "PBEsol on the mesh": -9.82}, "axial_b_MHz": {"HSE06": -0.66, "DD-PBE0": -0.61, "r²SCAN": -0.71, "PBEsol": -0.53, "PBEsol on the mesh": -0.42}, "principal_values_in_HSE06_MHz": [-15.9, -14.4, -13.5], "axis_of_b_in_HSE06": "0.94 0.07 0.34"}, {"nucleus": "²⁹Si", "count": 3, "place_Å": "2.45 -0.50 -2.45", "from_the_nearest_atom_with_the_most_spin_Å": 4.83, "neighbours": "3 Si at 2.33 to 2.35 Å and 1 Te at 2.57 Å", "spin_on_each_atom": {"HSE06": 0.014, "DD-PBE0": 0.014, "r²SCAN": 0.015, "PBEsol": 0.015, "PBEsol on the mesh": 0.012}, "spin_in_its_sphere_in_HSE06": {"p": 0.003}, "isotropic_a_MHz": {"HSE06": -2.27, "DD-PBE0": -2.19, "r²SCAN": -3.13, "PBEsol": -2.32, "PBEsol on the mesh": -5.26}, "axial_b_MHz": {"HSE06": -1.26, "DD-PBE0": -1.35, "r²SCAN": -1.46, "PBEsol": -1.43, "PBEsol on the mesh": -0.93}, "principal_values_in_HSE06_MHz": [-4.78, -1.01, -1.0], "axis_of_b_in_HSE06": "0.65 -0.39 -0.65"}], "agreement_between_methods": {"about": "Each is against HSE06. The overlap is 1 − Σ|s − s′|/Σ(|s| + |s′|) over all atoms, and is 1 where their spins are the same. The counts and the mean are over the shells above that have a principal value of 5 MHz or more in HSE06, and the mean is of the changes' sizes, in the principal value whose axis lies nearest to that of HSE06's largest.", "DD-PBE0": {"overlap_of_the_atoms'_spins": 0.97, "shells_with_the_same_sign_of_a": "7 of 7", "same_strongest_shell": true, "mean_change_in_the_largest_principal_value_percent": 8}, "r²SCAN": {"overlap_of_the_atoms'_spins": 0.97, "shells_with_the_same_sign_of_a": "7 of 7", "same_strongest_shell": true, "mean_change_in_the_largest_principal_value_percent": 6}, "PBEsol": {"overlap_of_the_atoms'_spins": 0.91, "shells_with_the_same_sign_of_a": "7 of 7", "same_strongest_shell": true, "mean_change_in_the_largest_principal_value_percent": 18}}, "host_crystal": {"space_group": "Fd-3m", "primitive_cell_Å": ["0.0000 2.7221 -2.7221", "-2.7221 -2.7221 0.0000", "0.0000 2.7221 2.7221"], "supercell_matrix": [[-3, -6, -3], [-3, 0, 3], [-3, 0, -3]], "nearest_image_Å": 16.3}, "run_times": ["a rough start in PBEsol or PBEsol+U, an HSE06 relaxation, and the couplings in HSE06 and then in the three other methods, and in PBEsol on a mesh, in VASP (216 atoms): 2,369 s on 32 vCPUs (AMD EPYC)."]}